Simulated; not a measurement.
{"formula": "Y2WMoC3", "space_group": "Cm", "property": "electric field gradients and quadrupole couplings", "method": {"name": "r²SCAN", "program": "dft", "known_error": "In our tests on 74 crystals, 83 quadrupole couplings of various elements lay typically 10% from the measured ones, and within 25% four times in five, though small ones can be far off."}, "notes": ["The gradients are for atoms at rest. Vzz is the tensor's principal value of largest size. A coupling is the size of eQVzz/h, for the isotope's tabulated quadrupole moment Q (Stone, IAEA, INDC(NDS)-0833, 2021). A site's number counts its element's sites in the structure's order.", "Spin–orbit coupling is left out, which can move the gradients at and beside W. In our tests it moved some heavy elements' by next to nothing, and Bi's in Bi₂Se₃ by over half.", "We haven't compared a gradient at W with measurement, so the known error doesn't cover it."], "values": {"sites": {"Y1": {"Vzz_1e21_V_per_m2": -6.88, "asymmetry": 0.08}, "Y2": {"Vzz_1e21_V_per_m2": -6.92, "asymmetry": 0.26}, "W": {"Vzz_1e21_V_per_m2": -20.6, "asymmetry": 0.18}, "Mo": {"Vzz_1e21_V_per_m2": -8.17, "asymmetry": 0.29, "Vzz_axis": "at 12° to its shortest bond (to C)", "isotope": "95Mo", "quadrupole_coupling_size_MHz": 4.35, "highest_NQR_line_MHz": 1.28}, "C1": {"Vzz_1e21_V_per_m2": 0.96, "asymmetry": 0.22}, "C2": {"Vzz_1e21_V_per_m2": -2.3, "asymmetry": 0.41}, "C3": {"Vzz_1e21_V_per_m2": 1.11, "asymmetry": 0.76}}}, "structure": {"cell": {"a": 11.308, "b": 3.393, "c": 5.692, "beta": 107.41}, "sites": [["Y", "2a", 0, 0, 0], ["Y", "2a", 0.2263, 0, 0.6451], ["W", "2a", 0.4614, 0, 0.4449], ["Mo", "2a", 0.7626, 0, 0.1978], ["C", "2a", 0.3412, 0, 0.0833], ["C", "2a", 0.6123, 0, 0.3252], ["C", "2a", 0.8869, 0, 0.5638]], "relaxed_in": "r²SCAN", "starting_structure": "a calculated one from the Open Quantum Materials Database"}, "ground_state": {"method": "r²SCAN", "program": "dft", "energy_above_hull_meV_per_atom": 27, "magnetic_order": "none"}, "notes_on_the_results": {"notes": ["By Löwdin's projections, Mo's d orbitals hold 5.05 electrons, and dxy + dx²−y² − (dxz + dyz)/2 − dz² is +0.07, with z along the axis of Vzz. These counts move charge from anions to cations, so they compare only between sites with like neighbours, and to about 0.03 electron. A positive imbalance makes Vzz more positive, but uneven p orbitals, which aren't counted, often outweigh it.", "At Y1, Y2, W, C1, C2 and C3, a coarser mesh of k-points may change the gradient by up to a quarter, or by 0.04 × 10²¹ V/m² where it is small."]}, "run_times": {"this_property": ["r²SCAN single point with electric field gradients, 2 runs (7 atoms): 14 s (1,760 k-points) and 37 s (3,960 k-points) on 16 vCPUs (AMD EPYC).", "r²SCAN single point (7 atoms, 972 k-points): 14 s on 16 vCPUs (AMD EPYC).", "Together these used 17 vCPU-minutes."]}}